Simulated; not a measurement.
{"formula": "MoFe4Al3", "space_group": "P4/mmm", "property": "relaxed structure and formation energy", "method": {"name": "r²SCAN", "program": "dft", "known_error": "On magnetic metals in our tests, it missed measured formation enthalpies by 0.08 eV per atom and volumes by 2% on average. Its competing phases and elements may have used one too. Put on one zero, their energies agreed within 0.13 meV per atom in nine of ten, but about one magnetic run in fifty ended in another state."}, "notes": ["A learned potential took the relaxation's first steps, and DFT finished it. No distortion of lower symmetry was looked for, except any that an order of spins or orbitals brings, so the crystal may be unstable against one.", "The hull is built from a list of measured and predicted phases of these elements, in the same method. Most of those were relaxed by a learned potential and then loosely by DFT, which in a few left the potential's cell as it was.", "In our tests the cohesive energies of 22 transition metals missed by 0.4 eV per atom on average, and a compound carries its elements' errors in proportion.", "The states at the Fermi level are averaged over about 0.1 eV.", "A label such as Al1 counts that element's sites, in the structure's order.", "The formation energy is relative to bcc Mo, ferromagnetic bcc Fe and fcc Al.", "Our list of phases has no other structure of this formula, so none was compared.", "r²SCAN puts the magnetic metals Cr, Fe and Co too low in energy beside many of their compounds, so one that has been made can seem unstable, most of all where that element is among its competing phases. In our tests, the formation energies of CoSb, Co₂P, Zr₂Co, HfCo₂, FeGe, FeSi and Cr₃Si lay about 0.1 to 0.2 eV per atom above measured ones, but those of Pt's alloys with Cr or Fe (CrPt₃, FePt, FePt₃ and Fe₃Pt) lay about as far below.", "r²SCAN can give a metal moments that are too large, or that the real one lacks, and can choose the wrong order."], "caution": "Some of these results are doubtful; see the notes after them.", "values": {"formation_energy_eV_per_atom": -0.145, "energy_above_hull_meV_per_atom": 105, "cohesive_energy_eV_per_atom": 4.53, "band_gap_eV": 0.0, "states_at_fermi_level_per_eV_per_atom": 0.56, "unenhanced_sommerfeld_coefficient_mJ_per_K2_per_mol_of_atoms": 1.32, "density_g_per_cm3": 6.48, "volume_Å3_per_atom": 12.83, "magnetic_order": "antiferromagnetic", "kind_of_order_is_decided_in_this_method": true, "net_moment_μB_per_formula_unit": 0.0, "dimensions_of_bonding": 3, "is_polar": false, "nearest_neighbours_Å": {"Fe–Al": 2.54, "Mo–Fe": 2.57}, "neighbours": {"Mo": "8 Fe at 2.57 Å and 6 Al (2 at 2.84 and 4 at 3.00 Å)", "Fe": "6 Al (4 at 2.54 and 2 at 2.57 Å), 2 Mo at 2.57 Å and 6 Fe (1 at 2.78, 1 at 2.91 and 4 at 3.00 Å)", "Al1": "8 Fe at 2.54 Å and 2 Mo at 2.84 Å", "Al2": "8 Fe at 2.57 Å, 2 Al at 2.84 Å and 4 Mo at 3.00 Å", "Al3": "8 Fe at 2.54 Å and 2 Al at 2.84 Å"}, "lowest_mixture_of_other_formulas": [{"formula": "Fe2Al", "space_group": "P-3m1", "share_of_atoms": 0.75, "formation_energy_eV_per_atom": -0.227, "structure_is_from": "Alexandria"}, {"formula": "Mo3Al8", "space_group": "C2/m", "share_of_atoms": 0.131, "formation_energy_eV_per_atom": -0.372, "structure_is_from": "the Materials Project"}, {"formula": "Mo3Al", "space_group": "Pm-3n", "share_of_atoms": 0.119, "formation_energy_eV_per_atom": -0.257, "structure_is_from": "the Materials Project"}], "energy_above_that_mixture_meV_per_atom": 105}, "structure": {"cell": {"a": 4.247, "c": 5.689}, "sites": [["Mo", "1a", 0, 0, 0], ["Fe", "4i", 0, 0.5, 0.2553], ["Al", "1b", 0, 0, 0.5], ["Al", "1c", 0.5, 0.5, 0], ["Al", "1d", 0.5, 0.5, 0.5]], "relaxed_in": "r²SCAN", "before_relaxation": {"source": "a calculated one from the Alexandria database", "space_group": "P4/mmm", "cell": {"a": 4.086, "c": 5.785}, "sites": [["Mo", "1a", 0, 0, 0], ["Fe", "4i", 0, 0.5, 0.2504], ["Al", "1b", 0, 0, 0.5], ["Al", "1c", 0.5, 0.5, 0], ["Al", "1d", 0.5, 0.5, 0.5]]}}, "notes_on_the_results": {"notes": ["In its magnetic order, a distortion strains the crystal by up to 0.9%, which is averaged out in the structure that is given."]}, "run_times": {"relaxation_and_ground_state": ["The learned potential PET-OMat, first guess at the structure, which DFT may not use (8 atoms): 10 s on 4 vCPUs (AMD EPYC).", "r²SCAN single point, 25 runs: from 6 s (8 atoms, 500 k-points, light settings) to 35 s (16 atoms, 256 k-points, spin-polarised, light settings) on 4 vCPUs (AMD EPYC), summing to 7.2 min.", "r²SCAN single point, 11 runs (16 atoms, spin-polarised): from 8 s (256 k-points, light settings) to 27 s (432 k-points) on 16 vCPUs (AMD EPYC), summing to 2.5 min.", "r²SCAN relaxation, 8 runs (spin-polarised): from 11 s (8 atoms, 392 k-points, 6 steps) to 27 s (16 atoms, 200 k-points, 9 steps) on 16 vCPUs (AMD EPYC), summing to 2.4 min.", "r²SCAN single point, 4 runs (8 atoms, spin-polarised, light settings): from 18 s (567 k-points) to 3.1 min (490 k-points) on 4 vCPUs (AMD EPYC), summing to 4.3 min.", "r²SCAN single point with band energies (16 atoms, 432 k-points, bands at 189 k-points, spin-polarised): 38 s on 16 vCPUs (AMD EPYC).", "Together these used 2.3 vCPU-hours."]}}